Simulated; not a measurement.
{"formula": "Mg5Si2O8F2", "space_group": "P2_1/c", "property": "large polarons", "method": {"name": "r²SCAN, by Fröhlich's model and Feynman's solution of it, from the band masses, the Born charges and the vibrations at Γ", "program": "dft", "known_error": "In our tests on six simple semiconductors and halides, the electrons' coupling lay within 20% of the value that follows from measurements in five (listed by Devreese, arXiv:cond-mat/0004497) and was half of it in CuCl (whose measured phonon we took from memory), and holes, edges of d or f bands and compounds of Pb, Bi or Po weren't tested."}, "notes": ["Masses are in electron masses, at the polar phonons' energy from each band edge, and α is the Fröhlich coupling. The model leaves out short-range forces, which can trap a carrier whatever its α.", "The remaining notes are on the crystal's structure and ground state.", "The gap in r²SCAN is typically 20 to 30% too narrow, by our tests."], "caution": "Some of these results are doubtful; see the notes after them.", "values": {"electron_frohlich_coupling": 2.1, "electron_polaron_binding_meV": 175, "electron_polaron_mass_m_e": 0.67, "hole_frohlich_coupling": 7.05, "hole_polaron_binding_meV": null, "hole_polaron_mass_m_e": null, "mean_longitudinal_polar_phonon_meV": 81}, "structure": {"cell": {"a": 7.784, "b": 4.726, "c": 10.232, "beta": 109.22}, "sites": [["Mg", "2a", 0, 0, 0], ["Mg", "4e", 0.1983, 0.0077, 0.3282], ["Mg", "4e", 0.4202, 0.0077, 0.1128], ["Si", "4e", 0.2041, 0.5768, 0.1443], ["O", "4e", 0.026, 0.725, 0.1678], ["O", "4e", 0.2066, 0.2353, 0.1453], ["O", "4e", 0.2079, 0.7218, 0.9991], ["O", "4e", 0.3762, 0.731, 0.2604], ["F", "4e", 0.3944, 0.2235, 0.9399]], "relaxed_in": "r²SCAN", "starting_structure": "a measured one from the Crystallography Open Database"}, "ground_state": {"method": "r²SCAN", "program": "dft", "energy_above_hull_meV_per_atom": 0, "magnetic_order": "none"}, "notes_on_the_results": {"notes": ["ε∞ is 2.56 and ε₀ is 6.56, and 1/ε∞ − 1/ε₀, as a mean over directions, is 0.238. The longitudinal polar modes that screen most lie between 56 and 129 meV.", "Electrons, at Γ: the conductivity mass is 0.45, and α uses ⟨√m⟩² = 0.45. Summed over the polar modes, α is 2.10, and with a mean phonon of 81 meV the length √(ħ/2mω) is 10.3 Å. The polaron is bound by 175 meV, and its mass is 0.67.", "Holes, at Γ: the conductivity mass is 4.1, and α uses ⟨√m⟩² = 5.0. Summed over the polar modes, α is 7.05, and with a mean phonon of 81 meV the length √(ħ/2mω) is 3.1 Å. The polaron is bound by 663 meV, and its mass is 210. With the band's anisotropy, the coupling is taken to add to the polaron's mass as α = 8.67 would in a round band. By direction and band, the masses run from about 1.9 to 10 or more, so one mass stands for them only roughly. The polaron's binding and mass count as no value, since so strongly coupled a carrier may well trap itself and hop, which a large polaron's model doesn't describe."]}, "run_times": {"this_property": ["r²SCAN DFPT Γ-point phonons, permittivity and Born charges with their ground state (34 atoms, 32 k-points, further k-points of its own for the field's response): 88 s on 16 vCPUs (AMD EPYC).", "r²SCAN single point with band energies (34 atoms, 32 k-points, bands at 105 k-points): 23 s on 16 vCPUs (AMD EPYC).", "Together these used 30 vCPU-minutes."]}}